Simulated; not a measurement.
{"formula": "Ca2YSbO6", "space_group": "R3", "property": "band gap under pressure", "method": {"name": "r²SCAN, from cells of slightly less and more volume with the shape and atoms relaxed, at 0 K", "program": "dft", "known_error": "In our tests of r²SCAN on nine mostly stiff crystals without moments, the gap's dE/d ln V was on average 1.0 eV from the measured one and its dE/dP 7 meV per GPa, though a soft crystal's error per GPa can be many times that."}, "notes": ["The slopes leave out spin–orbit coupling, which can change them.", "The remaining notes are on the crystal's structure and ground state.", "The gap in r²SCAN is typically 20 to 30% too narrow, by our tests."], "values": {"gap_slope_with_pressure_meV_per_GPa": 59.0, "gap_slope_with_log_volume_eV": -8.2, "least_direct_gap_slope_with_log_volume_eV": -8.82, "hydrostatic_bulk_modulus_GPa": 139}, "structure": {"cell": {"a": 5.688, "c": 14.411}, "sites": [["Ca", "3a", 0, 0, 0], ["Ca", "3a", 0, 0, 0.4979], ["Y", "3a", 0, 0, 0.2253], ["Sb", "3a", 0, 0, 0.7195], ["O", "9b", 0.0085, 0.4051, 0.4576], ["O", "9b", 0.0816, 0.711, 0.2993]], "relaxed_in": "r²SCAN", "starting_structure": "a calculated one from the Alexandria database"}, "ground_state": {"method": "r²SCAN", "program": "dft", "energy_above_hull_meV_per_atom": 22, "band_gap_eV": 4.6, "band_gap_with_spin_orbit_eV": 4.6, "magnetic_order": "none"}, "notes_on_the_results": {"notes": ["With 2% less and more volume (steps of 0.02 in ln V), and the shape and atoms relaxed, the pressure changes by +2.89 and −2.67 GPa, which is a bulk modulus of 139 GPa. Each 1% of volume changes a by 0.23% and c by 0.53%.", "The r²SCAN gap changes by +164 meV when squeezed and by −164 meV when stretched, so dE/d ln V is −8.20 eV and dE/dP is 59.0 meV per GPa.", "The least direct gap changes by +169 meV when squeezed and by −184 meV when stretched, so its dE/d ln V is −8.82 eV and its dE/dP is 63.5 meV per GPa.", "The remaining notes are on the crystal's structure and ground state.", "The crystal lies 22 meV per atom above another structure of this formula, one from our own calculations in space group P2_1/c."]}, "run_times": {"this_property": ["r²SCAN relaxation in a fixed cell, 5 runs (10 atoms, 7×7×7 k-mesh): from 10 s (3 steps) to 17 s (5 steps) on 16 vCPUs (AMD EPYC), summing to 64 s.", "r²SCAN single point with band energies, 3 runs (10 atoms, 4×4×4 k-mesh, bands at 44 k-points): 10 to 12 s each on 4 vCPUs (AMD EPYC), summing to 33 s.", "Together these used 19 vCPU-minutes."]}}